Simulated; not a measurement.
{"conductor": "IrSi (MnP type)", "space_group": "Pnma (62)", "shape": "a free-standing wire along [100]", "atoms_in_the_bare_cut's_repeat": "Ir3Si3", "nominal_diameter_nm_at_r²SCAN's_lattice": 0.44, "series": ["The wires of IrSi (MnP type) along [100]"], "about": "The ballistic conductance counts the channels that are open along the current, with the atoms at rest. It's the most that this perfect periodic structure could pass, with ideal contacts, and isn't a resistivity: a real line conducts far less once it's longer than a mean free path, and roughness can scatter its surface's states most.", "method": "Plane-wave PAW DFT in VASP, in r²SCAN, PBEsol and RPBE, at 450 eV, with the datasets Si and Ir, about 11 Å of vacuum and no dipole correction. The structure is r²SCAN's, and in PBEsol and RPBE it's scaled evenly to that method's own bulk volume, without being relaxed again. The self-consistent run, which gives the work function, has a Gaussian smearing of 0.06 eV, and k-points that span 60 Å or more. In its fixed potential we took the bands and their slopes at 48 k-points in r²SCAN, on a mesh that is 4 times as fine near the Fermi level. Our own script then continued each level linearly across its cell of that mesh, found the chemical potential at 300 K, and averaged the number of open channels over the electrons' energies. The bulk's values are calculated likewise, along the same direction. The nominal diameter and cross-section are those of a cylinder that holds the conductor's atoms at the bulk's mean volume for an atom. The excess energy is at 0 K, over as much of the bulk crystal as its atoms make. 1 fΩ m² is 10⁻¹⁵ Ω m², and one quantum is 77.5 µS.", "structure_found_by": "Of the round cuts of about this diameter through the crystal, we took the one that breaks the fewest bonds for its girth and keeps near the formula, by a count of bonds and not by DFT. It keeps r²SCAN's bulk lattice along its axis, in the shortest repeat. PBEsol relaxed all its atoms, both as cut and from a shaken start with no symmetry. The shaken one ended no lower, to within 4 meV, so r²SCAN then relaxed the other. Longer repeats and other packings weren't searched, so it needn't be the lowest form, and a real wire might reconstruct or break up. r²SCAN's relaxation has 0.1 eV of smearing, and k-points that span 80 Å or more. With those it also tried a start with parallel moments and one with mixed signs. The cell is 0.086 eV lower with moments, so it was relaxed again with them, and the other methods start from those. Each method's final run also started from larger moments, whose state is taken, with no further relaxation, if it's over 3 meV lower. r²SCAN was also searched again with its final run's settings, from parallel and mixed moments, and the lowest settled state is taken if it's over 3 meV lower, in that method alone and with no further relaxation. Another magnetic order may be lower still.", "tests": "Our sums gave free electrons' exact conductance within 1% in one, two and three dimensions, but they can miscount at a node or a small gap, usually upwards, unless the mesh there is very fine. Several metals' bulk conductances are within about 1% of those that a second code, our DFT code, gave by another method, and CoSi's and CuAl2's within 3%. A finer mesh moved most tested bulks' by at most about 1%. In six wires, of Cu, Ru, Mo, NiAl, CoSi and NbAs, a cutoff of 600 eV, 5 Å more vacuum or denser k-points in the self-consistent run moved r²SCAN's conductance by at most 1.3%, its excess energy by 0.2% and its work function by 0.09 eV (2%). Two other settings matter more. ", "lab_check": "The conductance hasn't been checked against measurements. The work functions missed our check, on 24 clean faces of ten elements, in films of 1.5 nm or more, against Derry, Kern and Worth's recommended values (as arXiv:1902.07811 quotes them). On average r²SCAN's were 0.28 eV (5.9%) off, PBEsol's 0.20 eV (4.2%) and RPBE's 0.41 eV (8.7%), mostly too low, where our mark was 5%. Their changes between faces were 38 to 43% off, against a mark of 35%, though about 89% had the right sign.", "doubts": ["Some of these results are doubtful; see the notes after them."], "results": {"r²SCAN": {"ballistic_conductance_along": {"[100]": {"in_quanta_of_2e2_over_h": 0.0015, "per_area_of_the_cross_section_per_fOhm_m2": 0.0008, "the_bulk's_per_fOhm_m2": 0.188, "over_the_bulk's": 0.0041, "quanta_with_the_chemical_potential_shifted_by_eV": {"-0.2": 0.618, "-0.1": 0.0327, "+0.1": 0.0365, "+0.2": 0.404}, "conductivity_over_the_bulk's_if_all_states_had_one_lifetime": 0.0028}}, "gap_eV": 0.35, "density_of_states_at_the_chemical_potential_per_eV_and_atom_of_the_conductor": 0.0016, "the_bulk's_density_of_states": 0.323, "work_function_eV": 4.53, "excess_energy_eV_per_atom": 1.872, "excess_energy_per_nominal_surface_J_m2": 2.34, "moments_in_the_atoms'_spheres_muB": {"least": 0.02, "most": 0.25, "sum": 0.52}}, "PBEsol": {"lengths_scaled_by": 0.9965, "ballistic_conductance_along": {"[100]": {"in_quanta_of_2e2_over_h": 0.633, "per_area_of_the_cross_section_per_fOhm_m2": 0.322, "the_bulk's_per_fOhm_m2": 0.2, "over_the_bulk's": 1.61, "quanta_with_the_chemical_potential_shifted_by_eV": {"-0.2": 0.707, "-0.1": 0.959, "+0.1": 0.626, "+0.2": 0.931}, "percent_in_the_up_spin": 51, "conductivity_over_the_bulk's_if_all_states_had_one_lifetime": 1.37}}, "density_of_states_at_the_chemical_potential_per_eV_and_atom_of_the_conductor": 0.526, "the_bulk's_density_of_states": 0.352, "work_function_eV": 4.61, "excess_energy_eV_per_atom": 2.017, "excess_energy_per_nominal_surface_J_m2": 2.53, "moments_in_the_atoms'_spheres_muB": {"least": 0.02, "most": 0.2, "sum": 0.46}}, "RPBE": {"lengths_scaled_by": 1.0094, "ballistic_conductance_along": {"[100]": {"in_quanta_of_2e2_over_h": 0.216, "per_area_of_the_cross_section_per_fOhm_m2": 0.107, "the_bulk's_per_fOhm_m2": 0.197, "over_the_bulk's": 0.542, "quanta_with_the_chemical_potential_shifted_by_eV": {"-0.2": 0.807, "-0.1": 0.841, "+0.1": 0.491, "+0.2": 0.837}, "percent_in_the_up_spin": 48, "conductivity_over_the_bulk's_if_all_states_had_one_lifetime": 0.421}}, "gap_eV": 0.09, "density_of_states_at_the_chemical_potential_per_eV_and_atom_of_the_conductor": 0.215, "the_bulk's_density_of_states": 0.371, "work_function_eV": 4.46, "excess_energy_eV_per_atom": 1.546, "excess_energy_per_nominal_surface_J_m2": 1.89, "moments_in_the_atoms'_spheres_muB": {"least": 0.02, "most": 0.22, "sum": 0.5}}, "PBEsol+SOC": {"no_result": "It's magnetic in PBEsol, and we added spin–orbit coupling only where there are no moments."}}, "agreement_on_the_conductance_per_area": {"[100]": {"range_across_methods_as_percent_of_their_mean": 224, "it_is": "above the bulk's in some methods, and below it in others"}}, "inside_the_wire": {"about": "In r²SCAN.", "a_bond_joins_atoms_of_the_ideal_cut_within_A": 2.89, "percent_of_the_bulk's_bonds_lost": 50, "mean_change_in_a_bond's_length_percent": -1.7, "widest_distance_across_between_nuclei_A": 4.2, "percent_of_atoms_that_lost_a_bond": 100}, "structure_in_r²SCAN": {"repeat_A": [[5.5489, 0.0, 0.0]], "currents'_directions": {"[100]": [1.0, 0.0, 0.0]}, "atoms_A": [["Ir", 0.017, 4.301, 7.826], ["Si", 4.381, 3.509, 6.041], ["Si", 1.28, 2.933, 6.486], ["Ir", 2.851, 4.12, 7.586], ["Ir", 0.092, 2.27, 4.803], ["Si", 1.479, 5.817, 7.008]], "their_moments_muB": [0.05, 0.02, 0.02, 0.25, 0.13, 0.05]}, "notes_on_the_results": {"doubts": ["An atom moved by 0.9 Å from the ideal cut, so this has partly rebuilt itself, and may no longer have the named faces or the crystal's packing.", "It has moments in r²SCAN, unlike the bulk in these runs. r²SCAN tends to overestimate a metal's moments, so they may be too large or spurious.", "In r²SCAN and RPBE it has a gap, so only thermal carriers conduct, and their number is very unsure, as these functionals usually underestimate gaps. The work function is then counted from within that gap.", "In PBEsol the conductance changes by over half within 0.1 eV of the chemical potential, so a small error in the levels would move it much."]}, "run_times": ["r²SCAN relaxation of a bulk crystal, in VASP, 2 runs (8 atoms): 68 to 396 s each on 16 vCPUs (AMD EPYC).", "r²SCAN bands of a bulk crystal, in VASP (8 atoms): 623 s on 32 vCPUs (AMD EPYC).", "PBEsol relaxation of a bulk crystal, in VASP, 2 runs (8 atoms): 51 to 245 s each on 16 vCPUs (AMD EPYC).", "PBEsol bands of a bulk crystal, in VASP (8 atoms): 391 s on 32 vCPUs (AMD EPYC).", "RPBE relaxation of a bulk crystal, in VASP, 2 runs (8 atoms): 37 to 242 s each on 16 vCPUs (AMD EPYC).", "RPBE bands of a bulk crystal, in VASP (8 atoms): 320 s on 32 vCPUs (AMD EPYC).", "PBEsol bands with spin–orbit coupling of a bulk crystal, in VASP (8 atoms): 1,345 s on 32 vCPUs (Intel Xeon).", "PBEsol relaxation of a wire, in VASP, 2 runs (6 atoms): 210 to 341 s each on 16 vCPUs (AMD EPYC).", "r²SCAN relaxation of a wire, in VASP, 2 runs (6 atoms): 207 to 215 s each on 16 vCPUs (AMD EPYC, Intel Xeon).", "r²SCAN single point of a wire, in VASP, 5 runs (6 atoms): 146 to 181 s each on 16 vCPUs (AMD EPYC, Intel Xeon).", "r²SCAN relaxation of a wire, in VASP, which ended unfinished (6 atoms): 298 s on 16 vCPUs (AMD EPYC).", "r²SCAN bands of a wire, in VASP (6 atoms): 489 s on 16 vCPUs (AMD EPYC).", "r²SCAN single point of a bulk crystal, in VASP (8 atoms): 252 s on 16 vCPUs (AMD EPYC).", "PBEsol bands of a wire, in VASP (6 atoms): 256 s on 16 vCPUs (AMD EPYC).", "PBEsol single point of a wire, in VASP (6 atoms): 70 s on 16 vCPUs (Intel Xeon).", "PBEsol single point of a bulk crystal, in VASP (8 atoms): 129 s on 16 vCPUs (Intel Xeon).", "RPBE bands of a wire, in VASP (6 atoms): 333 s on 16 vCPUs (AMD EPYC).", "RPBE single point of a wire, in VASP (6 atoms): 51 s on 16 vCPUs (AMD EPYC).", "RPBE single point of a bulk crystal, in VASP (8 atoms): 112 s on 16 vCPUs (AMD EPYC)."]}